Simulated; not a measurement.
{"formula": "Cu2InGaS4", "space_group": "I-4", "property": "point defect", "of": {"defect": "In on Cu's site", "site": ["Cu", "2c", 0, 0.5, 0.25]}, "method": {"name": "HSE06 supercell at one k-point, with the atoms held where r²SCAN left them after a search in PBEsol, and corrected for its size", "program": "VASP 6.6.1, with our DFT code for the band gap and the permittivities, and pydefect 0.10.1 for the correction", "known_error": "This sort of defect wasn't checked systematically, but donors' levels deeper than 0.1 eV were 0.3 eV from measured ones on average, and anion vacancies' 0.5 eV."}, "notes": ["Only the nearest neighbours are listed, so longer bonds may be left out.", "The remaining notes are on the crystal's structure and ground state.", "r²SCAN puts Cu's and Ag's filled d levels too high, so such a compound's gap is typically 0.6 to 1.1 eV too narrow, and can close."], "caution": "Some of these results are doubtful; see the notes after them.", "values": {"host_band_gap_eV": 1.67, "stable_charges": null, "transition_levels": [{"charges": "+2/0", "above_valence_band_eV": null, "below_conduction_band_eV": null}]}, "structure": {"cell": {"a": 5.416, "c": 10.839}, "sites": [["Cu", "2a", 0, 0, 0], ["Cu", "2c", 0, 0.5, 0.25], ["In", "2b", 0, 0, 0.5], ["Ga", "2d", 0, 0.5, 0.75], ["S", "8g", 0.2342, 0.2363, 0.8685]], "relaxed_in": "r²SCAN", "starting_structure": "a calculated one from the Open Quantum Materials Database"}, "ground_state": {"method": "r²SCAN", "program": "our DFT code", "energy_above_hull_meV_per_atom": 4, "magnetic_order": "none"}, "notes_on_the_results": {"notes": ["Charges from +2 to −2 were calculated, in a supercell of 48 atoms whose images lie 10.1 Å apart. There, at one mean-value k-point, away from Γ, VASP relaxed 19 defect structures with PBEsol, and then, with r²SCAN, the best at each charge that the defect held. A relaxation stops, often at its first step in the second functional, once it is predicted to gain under 4 meV more in the first or 8 meV in the second, and that gain is counted. One that runs out of steps may have up to 50 meV left. The size correction (after Kumagai and Oba) uses a static permittivity of 10.3 to 10.9 by axis. Of two sites it is on the one that is lowest at a charge of +2, by 0.05 eV in PBEsol. Its other charges were started only there, and on another site its levels may differ.", "VASP then ran HSE06 on five of the defect's structures and on the perfect cell, with the atoms held. Those are the states that were stable in r²SCAN or might become so, and the hybrid hasn't tested any other charge. The valence-band top is the perfect cell's highest level, moved by r²SCAN's step from its k-point to the true top, and the gap of 1.7 eV is HSE06's by our DFT code.", "As the Fermi level rises through the gap, the defect's charge seems to go from +2 to 0. (+2/0) isn't settled: at a charge of +1, the study in r²SCAN, with self-interaction taken out, traps its electron, and the hybrid binds it less than that study does, and by under 0.6 eV if at all, on a structure from that study. Whatever that state's energy, the charges +2 and 0 cross 1.34 eV above the valence-band top and 0.33 eV below the conduction-band bottom. The charge of 0 may not be stable at all, since the state at a charge of +1 may lie lower. No negative state was found to be stable in the gap (though the crossing (0/−1) lies only 0.50 eV inside the conduction band).", "Counting from the valence-band top, the study from r²SCAN's energies, in the same gap, has (+2/+1) at 1.20 eV; (+1/0) unsettled at 1.40 eV. That study's energy at a charge of +1 isn't plain r²SCAN's, whose self-interaction tends to spread a carrier. The trapped electron's energy is taken from its orbital, as calculated in the same structure without that carrier. Not all of that study's levels are settled.", "At a charge of +2, it has 4 S at 2.49 Å, where Cu had 4 S at 2.32 Å. At a charge of 0, it has 4 S at 2.64 to 3.10 Å and 1 In at 3.03 Å, where Cu had 4 S at 2.32 Å, and lies 0.6 Å off the site, and one S atom has moved 1.2 Å away from the defect's site.", "With self-interaction taken out, the study in r²SCAN traps an electron 0.47 eV from the conduction-band bottom, at a charge of +1. Methods can differ by half an eV or more on such a carrier, even on one structure.", "These further numbers aren't settled. A state at a charge of +1 isn't counted, since a carrier is bound less than in r²SCAN with its self-interaction taken out. If it is counted, then by HSE06's own states, at +2, +1, 0 and −1, the metastable (+2/+1) lies 0.26 eV below the conduction-band bottom."]}, "run_times": {"this_property": ["Our DFT code, r²SCAN single point (8 atoms, 75 k-points): 11 s on 4 vCPUs (AMD EPYC).", "Our DFT code, HSE06 single point (8 atoms, 5×5×5 k-mesh): 37 s on 16 vCPUs (AMD EPYC).", "Our DFT code, r²SCAN single point with band energies (8 atoms, 128 k-points, bands at 4 k-points): 14 s on 4 vCPUs (AMD EPYC).", "Our DFT code, r²SCAN DFPT Γ-point phonons, permittivity and Born charges with their ground state (8 atoms, 245 k-points, further k-points of its own for the field's response): 67 s on 16 vCPUs (AMD EPYC).", "pydefect, finite-size charge corrections, 27 runs: 2 to 4 s each on 4 vCPUs, summing to 77 s.", "Its runs, timed or not, include those on the perfect crystal, and the semilocal search for the defect's structures."]}}